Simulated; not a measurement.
{"what": "the P 2p and O 1s XPS lines at a defect", "defect": "P in place of In (an antisite)", "place": "0.4 Å into the InP from interface 1, the upper cation-terminated (001) face of InP under Al₂O₃", "stack": "Al₂O₃ on In-terminated InP(001)", "model": "The clean cell has 262 atoms and is 11.8 × 11.8 Å in the plane. It repeats 19 Å of InP and 13 Å of amorphous Al₂O₃, with no vacuum. The cell is a periodic stack of 19 Å of InP(001), at its own r²SCAN lattice in the plane, and 13 Å of amorphous Al₂O₃, of about 3.2 g/cm³. The channel's two faces have 34 In–O and 2 In–H bonds. The film has just enough oxygen to close every shell. The learned potentials NEP89 and PET-MAD melted the film and cooled it over about 140 ps, with restraints that kept the faces' chosen bonds, the layers and a small dipole, and kept it from crystallising. It was chosen from several such quenches for a clean gap and a weak field in the channel, in r²SCAN, as Al₂O₃ on cation-terminated In₀.₅Ga₀.₅As(001), whose elements were then changed. r²SCAN made and undid 12 defects in it, to let it settle, and relaxed its atoms and its period. A real interface has many local structures, and this is only one model. The disorder of so small a cell leaves a built-in field of about 0.5 V/nm in the film, in HSE06, which shifts its levels with depth.", "method": "XPS binding energies by ΔSCF in VASP 6.6.1, with plane waves to 420 eV and PAW potentials, in the screened hybrid HSE06, the meta-GGA r²SCAN and the GGA PBEsol, each self-consistent. A binding energy is the total energy with one core electron taken from one atom, less the ground state's, with the atoms held. The valence electrons relax about the hole. The hole is spherical and has no spin, and the other core electrons are frozen, so there are no multiplets, spin–orbit splittings, satellites or widths. The structures were relaxed beforehand in our DFT code's HSE06. The runs have the one k-point (¼, ¼, ¼). The electron leaves the cell, and the hole's periodic images are removed by this study's own solution of Komsa and Pasquarello's model, with the layers' calculated optical permittivities. That leaves a lone hole at its nearest interface, with the thick layer on each side going on for ever, and with any layer of under 8.5 Å between them as it is. No layer has free carriers. The defect has the lowest form that a search found near its site, from starts that were built by rule or proposed by learned potentials. It's named as it was built, and its bonds show what it became. Only a few of the added and near atoms have a hole. Most near ones were picked for a bond to an added atom or for the largest change of their potential in our DFT code, so they aren't typical. Each charge has the spin that a search for lower electronic states found in our DFT code, and keeps it with the hole. Of the charges that stayed at the defect, those given are up to three that HSE06 has lowest as the Fermi level crosses the gap of InP, with the one at its top, and the neutral one of a bare O vacancy. None under −4 was tried, and those over +4 only for some impurities and added protons. The defect's own images are removed by that model too, with static permittivities, and its cell is lined up with the clean stack at the far atoms. The PAW files are Al_GW, H, In_d, O and P_GW. VASP's warning from BRMIX comes once, as a charged cell's run starts from neutral atoms' densities, and is harmless there. Where mixing didn't settle, a run went on by direct minimisation, and any error from FEXCP is that first try's.", "known_errors": "Against measurements, this study's HSE06 values (r²SCAN's at metals) were off on average by 0.32 eV (28.4%) in 55 shifts of atoms at interfaces or defects (with the right sign in 50 of the 51 of 0.3 eV or more), 0.33 eV (12.1%) in 16 shifts between layers (with the right sign in 16 of the 16 of 0.3 eV or more) and 0.42 eV (42% of a typical shift of 1 eV) in 38 lines counted from another element's or from a metal's Fermi level. Our marks are 25% with nine right signs in ten for each of the first two groups, and 0.5 eV for the third. By those, the first misses. Without GeO₂'s values, whose miss led us to change Ge's PAW file, the first group was 0.29 eV (26.6%) off, and the first misses. 49 more measured values have no calculated one. A measured peak's assignment to a bonding is itself often inferred, and some were measured on another shell, as Ga's and Ge's 3d. Of the shifts in the first two groups, O's 12 were 0.50 eV (32.1%) off. As a test of the frozen core, HSE06's shifts between gas molecules were set against all-electron ΔSCF in PySCF: P 2p was, on average over 2 shifts, 0.44 eV (8%) too large; O 1s was, on average over 15 shifts, 0.02 eV (1%) off. In r²SCAN, a cell of twice the area moved six shifts in three clean stacks by up to 0.04 eV (4% of a shift of 1 eV), and a 4 × 4 mesh of k-points by up to 0.01. A shift between two layers includes this model's interface dipole. Its error can only be judged from the band offsets, which have the functional's own error too. In our DFT code's HSE06 its barrier for electrons from the valence edge of InP into amorphous Al₂O₃, as a mean over its interfaces, is 0.16 eV (4%) over the median of 2 laboratories' measurements, which span 0.6 eV. Over this study's defects the size checks average 0.02, 0.03 and 0.07 eV at charges 0, ±1 and ±2 (about 9, 3 and 6% of the initial-state changes), though far-reaching forms have none. At ±3 and ±4, where few have one, the correction for the defect's images averages 0.4 eV (25%). No higher charge has one, so those are the least sure. ", "notes": ["With the defect in charge +2, P263 lies 2.1 Å from the site of In101, on which it was put; 9 bonds beyond the defect's own atoms have formed or broken, so the changes include a rearrangement of the stack.", "In a cell of twice the area, charge 0 didn't stay at the defect or gave no result, so it may be bound only by the small cell."], "conventions": "A shift is positive where the binding energy is higher, and counts from a layer's mean line in the clean stack: P 2p from that of the InP and O 1s from that of the amorphous Al₂O₃. A mean line is that of the layer's regular inner atoms, with their mean initial state and the mean screening of up to three of them. A shift's initial-state part is that of the core's Kohn–Sham level in the ground state, and its final-state part is the rest, which comes from how the hole is screened. Each binding energy is calculated as a difference from the same line in a gas, and put on an absolute scale by the measured P 2p₃/₂ at 136.87 eV in PH₃ (as given in Perry, J. Am. Chem. Soc., 97, 4899, 1975, on an old scale that is probably about 0.2 eV low) and O 1s at 539.9 eV in H₂O (as given in Huang, J. Chem. Theory Comput., 20, 7990, 2024). A shift uses no measured value. The valence edge of InP is its bulk's, at the layer's middle in the clean stack, in each functional's own bands, and a crystal's includes spin–orbit coupling. Its distance from this cell's last filled level is our DFT code's, with r²SCAN's for PBEsol. A measurement from the Fermi level is higher by that level's height over the edge. An IAO charge is an atom's charge in our DFT code's intrinsic atomic orbitals, in HSE06, without the hole. Atoms keep their numbers in the clean stack. A depth counts from the plane that divides two layers, which an interface's own atoms can lie on either side of. Interface 1 is the upper cation-terminated (001) face of InP under Al₂O₃. Interface 2 is the lower cation-terminated (001) face of InP under Al₂O₃. Added atoms follow the last. A change is an atom's binding energy with the defect, less its own in the clean stack. Places in Å count from the defect's centre, with z across the layers.", "mean_lines_of_the_clean_stack": [{"line": "P 2p", "layer": "InP", "inner_atoms": 32, "of_which_a_hole_counts_in_the_mean": 1, "shift_eV": "the zero", "P 2p₃/₂ binding energy from the valence edge of InP, eV": {"HSE06": 127.65, "r²SCAN": 127.82, "PBEsol": 128.21}, "standard_deviation_of_their_initial_state_shifts_in_PBEsol_eV": 0.04, "slope_of_the_layer's_initial_state_shifts_along_z_in_PBEsol_eV_per_nm": 0.08, "part of the line that is screening by the other layers, in the continuum model, eV": 0.03}, {"line": "O 1s", "layer": "amorphous Al₂O₃", "inner_atoms": 51, "of_which_a_hole_counts_in_the_mean": 3, "shift_eV": "the zero", "O 1s binding energy from the valence edge of InP, eV": {"HSE06": 529.88, "r²SCAN": 530.2, "PBEsol": 530.43}, "standard_deviation_of_their_initial_state_shifts_in_PBEsol_eV": 0.36, "slope_of_the_layer's_initial_state_shifts_along_z_in_PBEsol_eV_per_nm": -0.37, "part of the line that is screening by the other layers, in the continuum model, eV": -0.13}], "the_same_atoms_in_the_clean_stack": [{"atom": "O113", "place": "1.1 Å into the amorphous Al₂O₃ from interface 1", "bonds_angstrom": {"Al180": 1.777, "Al210": 1.841, "In101": 2.186}, "bond_angles_degrees": [102, 115, 128], "iao_charge": -0.88, "O 1s shift, eV": {"HSE06": -0.66, "r²SCAN": -0.7, "PBEsol": -0.69}, "parts_of_PBEsol's_shift_eV": {"initial_state": 0.03, "final_state": -0.72}}, {"atom": "P90", "place": "2.2 Å into the InP from interface 1", "bonds_angstrom": {"In98": 2.476, "In82": 2.539, "In85": 2.552, "In101": 2.699}, "iao_charge": -0.34, "P 2p shift, eV": {"HSE06": -0.11, "r²SCAN": -0.11, "PBEsol": -0.12}, "parts_of_PBEsol's_shift_eV": {"initial_state": -0.16, "final_state": 0.04}}], "with_the_defect": [{"charge": "+2", "net_spin_moment_mu_B": 0, "Fermi levels at which our DFT code's HSE06 has it lowest of the charges that stayed at the defect, in eV over the valence edge of InP where that layer comes nearest, in a gap of 1.32 eV": [0.0], "place": "0.4 Å into the InP from interface 1", "new_bonds_angstrom": {"P90–P263": 2.16, "O108–P263": 1.5, "O110–P263": 1.6, "O113–P263": 1.54, "Al143–O184": 1.98, "Al180–O238": 1.96, "O209–Al233": 2.08}, "broken_bonds_angstrom": {"In98–O110": 2.51, "In99–O184": 2.86, "O108–Al241": 3.51, "O110–Al210": 3.06, "O113–Al180": 3.84, "O176–Al252": 2.79}, "atoms_with_a_hole": [{"atom": "P263", "which": "added", "place": "0.4 Å into the InP from interface 1", "bonds_angstrom": {"O108": 1.497, "O113": 1.537, "O110": 1.6, "P90": 2.162}, "iao_charge": 1.83, "P 2p shift, eV": {"HSE06": 5.29, "r²SCAN": 5.23, "PBEsol": 4.6}, "parts_of_PBEsol's_shift_eV": {"initial_state": 3.28}}, {"atom": "O113", "which": "bonded to the added P", "place": "0.7 Å into the amorphous Al₂O₃ from interface 1", "bonds_angstrom": {"P263": 1.537, "Al210": 1.791}, "bond_angles_degrees": [119], "iao_charge": -0.87, "O 1s shift, eV": {"HSE06": 1.78, "r²SCAN": 1.71, "PBEsol": 1.54}, "parts_of_PBEsol's_shift_eV": {"initial_state": 1.77, "final_state": -0.23}, "change_eV": {"HSE06": 2.44, "r²SCAN": 2.41, "PBEsol": 2.23}, "parts_of_PBEsol's_change_eV": {"initial_state": 1.74, "final_state": 0.49}}, {"atom": "P90", "which": "bonded to the added P", "place": "2.4 Å into the InP from interface 1", "bonds_angstrom": {"P263": 2.162, "In98": 2.479, "In85": 2.607, "In82": 2.698}, "iao_charge": -0.28, "P 2p shift, eV": {"HSE06": 1.23, "r²SCAN": 1.18, "PBEsol": 1.01}, "parts_of_PBEsol's_shift_eV": {"initial_state": 0.75, "final_state": 0.26}, "change_eV": {"HSE06": 1.34, "r²SCAN": 1.3, "PBEsol": 1.13}, "parts_of_PBEsol's_change_eV": {"initial_state": 0.91, "final_state": 0.22}}], "near_atoms_angstrom": {"P263": [0.0, 0.0, 0.0], "O108": [1.49, -0.1, 0.06], "O113": [-0.8, -0.74, 1.09], "O110": [-0.5, 1.51, 0.17], "P90": [-0.84, -0.43, -1.94], "Al210": [-0.79, -0.09, 2.76], "In98": [-2.67, 0.93, -0.97], "Al248": [-0.52, 2.59, 1.6], "O167": [1.11, -0.39, 2.92], "O176": [-0.19, 1.59, 2.99], "In102": [3.35, 1.03, -0.39], "In85": [0.65, 1.2, -3.34], "P93": [2.08, 2.67, -1.81], "O107": [-3.81, -0.05, 0.5], "P95": [1.82, -3.08, -1.77], "O134": [-2.61, 0.75, 3.02], "O115": [0.8, 3.74, 1.66]}, "PBEsol's initial-state changes of the near atoms' lines, with no hole, eV": {"O108 1s": 1.04, "O113 1s": 1.74, "O110 1s": 2.15, "P90 2p": 0.91, "Al210 2p": 1.18, "In98 3d": 1.18, "Al248 2p": 0.91, "O167 1s": 0.72, "O176 1s": 0.89, "In102 3d": 0.54, "In85 3d": 0.42, "P93 2p": 0.23, "O107 1s": 0.77, "P95 2p": -0.22, "O134 1s": 1.38, "O115 1s": 0.2}}, {"charge": "0", "net_spin_moment_mu_B": 0, "place": "0.4 Å into the InP from interface 1", "new_bonds_angstrom": {"P90–P263": 2.36, "O108–P263": 1.54, "O113–P263": 1.7, "H114–Al241": 1.83}, "broken_bonds_angstrom": {"O108–Al241": 3.1, "Al138–O167": 2.37}, "atoms_with_a_hole": [{"atom": "P263", "which": "added", "place": "0.4 Å into the InP from interface 1", "bonds_angstrom": {"O108": 1.545, "O113": 1.698, "P90": 2.356}, "bond_angles_degrees": [98, 104, 108], "iao_charge": 1.07, "P 2p shift, eV": {"HSE06": 2.66, "r²SCAN": 2.6, "PBEsol": 2.32}, "parts_of_PBEsol's_shift_eV": {"initial_state": 1.39, "final_state": 0.93}}, {"atom": "O113", "which": "bonded to the added P", "place": "0.9 Å into the amorphous Al₂O₃ from interface 1", "bonds_angstrom": {"P263": 1.698, "Al180": 1.93, "Al210": 1.94}, "bond_angles_degrees": [106, 121, 126], "iao_charge": -0.81, "O 1s shift, eV": {"HSE06": 0.6, "r²SCAN": 0.6, "PBEsol": 0.58}, "parts_of_PBEsol's_shift_eV": {"initial_state": 1.4, "final_state": -0.82}, "change_eV": {"HSE06": 1.26, "r²SCAN": 1.3, "PBEsol": 1.27}, "parts_of_PBEsol's_change_eV": {"initial_state": 1.37, "final_state": -0.1}}, {"atom": "P90", "which": "bonded to the added P", "place": "2.2 Å into the InP from interface 1", "bonds_angstrom": {"P263": 2.356, "In98": 2.463, "In82": 2.524, "In85": 2.57}, "iao_charge": -0.28, "P 2p shift, eV": {"HSE06": -0.02, "r²SCAN": -0.01, "PBEsol": -0.04}, "parts_of_PBEsol's_shift_eV": {"initial_state": -0.13, "final_state": 0.09}, "change_eV": {"HSE06": 0.08, "r²SCAN": 0.1, "PBEsol": 0.08}, "parts_of_PBEsol's_change_eV": {"initial_state": 0.03, "final_state": 0.05}}], "near_atoms_angstrom": {"P263": [0.0, 0.0, 0.0], "O108": [1.27, 0.85, 0.21], "O113": [-0.94, 0.32, 1.38], "P90": [-0.92, 1.23, -1.79], "Al180": [-1.35, -1.39, 2.17], "O235": [0.17, -2.17, 2.0], "P95": [1.91, -1.39, -1.92], "Al210": [-0.84, 1.93, 2.46], "O110": [-0.96, 3.01, 0.93], "O112": [-2.68, -1.96, 1.13], "O167": [1.05, 1.94, 2.76], "In102": [2.92, 2.12, -0.29], "In98": [-2.42, 2.73, -0.54], "Al177": [1.75, -2.86, 1.78], "In100": [-2.33, -2.98, -0.73], "O116": [3.25, -1.9, 1.18], "In82": [-2.4, -0.12, -3.33]}, "PBEsol's initial-state changes of the near atoms' lines, with no hole, eV": {"O108 1s": 0.2, "O113 1s": 1.37, "P90 2p": 0.03, "Al180 2p": 0.04, "O235 1s": -1.11, "P95 2p": -0.62, "Al210 2p": 0.59, "O110 1s": 0.16, "O112 1s": -0.02, "O167 1s": 0.25, "In102 3d": 0.56, "In98 3d": 0.09, "Al177 2p": -0.32, "In100 3d": -0.02, "O116 1s": -0.06, "In82 3d": -0.04}}], "agreement_of_the_functionals_on_the_changes": {"margin": 0.1, "all methods": {"on_each_atom's_sign": {"agree": 3, "disagree": 0, "too_close_to_tell": 1}, "on_each_pair's_order": {"agree": 5, "disagree": 0, "too_close_to_tell": 1}}, "r²SCAN against HSE06": {"on_each_atom's_sign": {"agree": 3, "disagree": 0, "too_close_to_tell": 1}, "on_each_pair's_order": {"agree": 5, "disagree": 0, "too_close_to_tell": 1}, "mean_difference": -0.0025, "mean_absolute_difference_as_percent_of_the_mean_size": 2.5, "mean_absolute_difference_in_changes_between_atoms_as_percent_of_their_mean_size": 4.1}, "PBEsol against HSE06": {"on_each_atom's_sign": {"agree": 3, "disagree": 0, "too_close_to_tell": 1}, "on_each_pair's_order": {"agree": 5, "disagree": 0, "too_close_to_tell": 1}, "mean_difference": -0.103, "mean_absolute_difference_as_percent_of_the_mean_size": 8.4, "mean_absolute_difference_in_changes_between_atoms_as_percent_of_their_mean_size": 12.2}}, "median minutes for one hole on 32 CPUs, with each functional starting from the last one's orbitals": {"PBEsol": 5.8, "r²SCAN": 7.4, "HSE06": 40.3}, "run_times": ["single points of the ground state in VASP, in PBEsol, then r²SCAN, then HSE06, 3 runs (262 atoms): 3,520 to 5,622 s each on 32 vCPUs (AMD EPYC, Intel Xeon).", "single points with a core hole in VASP, in PBEsol, then r²SCAN, then HSE06, 12 runs (262 atoms): 2,775 to 4,053 s each on 32 vCPUs (AMD EPYC, Intel Xeon)."]}